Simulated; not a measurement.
{"formula": "TaB2", "space_group": "P6/mmm", "property": "lattice thermal conductivity", "of": {"temperature_K": 600}, "method": {"name": "the phonons' Boltzmann equation with three-phonon, four-phonon and isotope scattering but none by electrons, and wave-like tunnelling between branches, on forces from r²SCAN", "program": "The DFT code, phono3py 4.13 and FourPhonon 1.3, with our own scripts for the force constants", "known_error": "In our test on six metals, against the lattice's part in published calculations that have the electrons' scattering, three came within 15% and three were about 2 to 4 times too high, and four carbides and nitrides that we checked for their high values were 4 to 9 times too high."}, "notes": ["The conductivity is a mean over directions, for the perfect lattice as it is at 0 K, whether or not that survives to this temperature.", "The force constants were fitted to the forces in 78 randomly displaced supercells, without the long-range forces of Born charges, which need a gap.", "In r²SCAN the crystal has no gap, or one of under 0.1 eV. Heat that electrons carry, which is most of a good metal's, is left out, and so is their scattering of phonons. In our test, InAs, InSb and black phosphorus, whose calculated gaps are under 0.1 eV, came within 13% of their measured conductivities. Cu, TiC and θ-TaN came within 15% of the lattice's part in published calculations that have that scattering, but W was 4 times as high. Al was about 2 to 3.5 times as high as published even without it.", "The strongest bonds set the cubic forces' share, which says little of a loosely held atom.", "The carriers' medians are weighted by the heat that each mode carries, and that of the free path needn't be the product of the other two. These medians follow whichever modes still carry the heat, so more scattering can raise them.", "Branches are counted from the lowest at each wavevector.", "The phonons' mesh has 6,137 wavevectors, and a listed mode's share of the heat is that of all its equivalent wavevectors together. The modes nearest Γ also stand for the longer waves that the mesh misses, so their shares, and those of the lowest frequencies, depend on the mesh.", "Tunnelling between branches is in the conductivity, and is left out of the shares of the heat and of the medians. Tunnelling isn't calculated again for any figure in grains, with one isotope or without four-phonon scattering.", "The grains' walls are taken to scatter every phonon.", "The heat capacity and the diffusivity too are the vibrations' alone.", "The supercells' electrons are smeared by 0.2 eV, which weakens any anomaly that comes from the Fermi surface.", "Wavevectors q are in the reciprocal axes of the conventional cell.", "The values leave out spin–orbit coupling."], "caution": "Some of these results are doubtful; see the notes after them.", "structure": {"cell": {"a": 3.09, "c": 3.306}, "sites": [["Ta", "1a", 0, 0, 0], ["B", "2d", "1/3", "2/3", 0.5]], "relaxed_in": "r²SCAN", "starting_structure": "a measured one from the Crystallography Open Database"}, "values": {"conductivity_W_per_m_K": 19, "conductivity_by_axis_W_per_m_K": {"a": 21, "b": 21, "c": 14}, "isotopically_pure_conductivity_W_per_m_K": 20, "conductivity_in_100_nm_grains_W_per_m_K": 14, "lattice_thermal_diffusivity_mm2_per_s": 4.6, "isochoric_heat_capacity_MJ_per_m3_K": 4.02, "heat_carriers": {"median_free_path_nm": 24, "median_speed_km_per_s": 2.7, "median_lifetime_ps": 11, "percent_of_heat_capacity_that_carries_half_the_heat": 5.4}, "frequency_below_which_heat_is_carried_cm-1": {"50%": 118, "90%": 528}, "percent_of_heat_by_frequency_cm-1": {"0 to 100": 32, "100 to 200": 50, "200 to 300": 0, "300 to 400": 0, "400 to 500": 5, "500 to 600": 8, "over 600": 5}, "percent_of_heat_by_branch": {"1": 28, "2": 27, "3": 28, "4": 5, "5": 4, "6": 2, "7 to 9": 7}, "modes_that_carry_the_most_heat": [{"branch": 3, "at": "q = (1/19, 0, 0)", "equivalent_wavevectors": 6, "frequency_cm-1": 46, "speed_km_per_s": 6.8, "lifetime_ps": 47, "percent_of_heat": 3.2}, {"branch": 3, "at": "q = (1/19, 1/19, 1/17)", "equivalent_wavevectors": 12, "frequency_cm-1": 84, "speed_km_per_s": 5.5, "lifetime_ps": 23, "percent_of_heat": 1.5}, {"branch": 3, "at": "q = (1/19, 1/19, 0)", "equivalent_wavevectors": 6, "frequency_cm-1": 77, "speed_km_per_s": 6.0, "lifetime_ps": 33, "percent_of_heat": 1.4}, {"branch": 3, "at": "q = (1/19, 0, 2/17)", "equivalent_wavevectors": 12, "frequency_cm-1": 81, "speed_km_per_s": 5.0, "lifetime_ps": 24, "percent_of_heat": 1.2}, {"branch": 3, "at": "q = (2/19, 0, 1/17)", "equivalent_wavevectors": 12, "frequency_cm-1": 93, "speed_km_per_s": 5.2, "lifetime_ps": 21, "percent_of_heat": 1.2}, {"branch": 3, "at": "q = (2/19, 1/19, 1/17)", "equivalent_wavevectors": 24, "frequency_cm-1": 112, "speed_km_per_s": 4.4, "lifetime_ps": 15, "percent_of_heat": 1.1}, {"branch": 1, "at": "q = (1/19, 0, 1/17)", "equivalent_wavevectors": 12, "frequency_cm-1": 32, "speed_km_per_s": 3.6, "lifetime_ps": 31, "percent_of_heat": 0.9}, {"branch": 3, "at": "q = (0, 0, 1/17)", "equivalent_wavevectors": 2, "frequency_cm-1": 36, "speed_km_per_s": 5.8, "lifetime_ps": 58, "percent_of_heat": 0.9}], "heat_capacity_weighted_anharmonic_linewidth_percent_of_frequency": 1.3, "cubic_forces_at_classical_thermal_displacements_percent_of_harmonic": 19, "four_phonon_percent_of_heat_carrying_phonons_scattering": 13, "tunnelling_percent_of_conductivity": 1}, "ground_state": {"method": "r²SCAN", "program": "dft", "energy_above_hull_meV_per_atom": 64, "magnetic_order": "none"}, "notes_on_the_results": {"notes": ["Its phonons live so long that scattering by electrons, which is left out, may well dominate. So the conductivity may be several times too high, and fall too fast with temperature.", "The conductivity would be 19% higher without four-phonon scattering, and 7% lower in the relaxation-time approximation.", "Our own correction for the longest sound waves, which phono3py's mesh samples poorly, gives 4% of the conductivity.", "A separate calculation of its harmonic spectrum, by frozen waves, found no imaginary mode at its own wavevectors."]}, "run_times": {"this_property": ["Drawing of randomly displaced supercells: 1 s on 4 vCPUs (AMD EPYC).", "r²SCAN single point, 82 runs: from 5 s (30 atoms, 48 k-points) to 40 s (30 atoms, 180 k-points) on 16 vCPUs, summing to 21 min.", "phono3py and FourPhonon, phonon Boltzmann transport with three-phonon scattering and randomly sampled four-phonon processes, after a fit of force constants to given forces (3 atoms, 6,137 three-phonon q-points): 4.4 min on 16 vCPUs (AMD EPYC).", "Together these used 6.7 vCPU-hours."]}}